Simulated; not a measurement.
{"formula": "Fe3Nb(PO4)6", "space_group": "R3", "property": "orbital make-up of the electronic states", "method": {"name": "r²SCAN+U (U = 2.5 eV on Fe), with Löwdin's projections of the states", "program": "our DFT code", "known_error": "In our tests on eleven compounds of Cr to Ni, VASP's U, which acts on other orbitals than our DFT code's, gave the d states 1 to 9 points more of the valence edge, in one made the lowest empty state another band's, and moved the d states' centre up by up to 0.4 eV and the anion's p down by up to 0.6 in the five where those were compared, while another choice of orbitals often changes a share by 10 to 60% of itself."}, "notes": ["Our DFT code projects the states on free atoms' orbitals, made orthogonal by Löwdin's method, and our own script averages over energy, so counts and shares are approximate.", "A shell's centre is the mean energy of the middle 80% of its filled states, over all its element's atoms, and its marks are the means around their 10% and 90% points. Its count includes its share of the bonds, so a formally empty shell has one too.", "What a shell has below the lowest energy that is counted, as in the 2s bands of N, O and F, is left out, so its count can be short.", "Energies are from the Fermi level, and states are counted down to −12 eV. A shell may have gaps between its marks, so its centre is a mean and needn't be a level. Weight in a distant band can pull a mark far out, and the centre too.", "The U lowers the filled states of the shell that it acts on and raises the empty ones, so these figures depend on its size.", "Densities of states are of both spins, and are converged to about 5%, except beside narrow peaks and in dips. Those at the Fermi level are averaged over about 0.1 eV, so beside a steep edge they take in its tail.", "The rest of the states lies in shells that aren't named, such as most elements' outer s, or in no orbital, as between the atoms. Most metals' empty p shells aren't projected on, so their neighbours' counts and shares take in part of that weight.", "The remaining notes are on the crystal's structure and ground state.", "r²SCAN+U can choose the wrong magnetic order, or give one to a crystal that really has none."], "caution": "The crystal's structure or ground state is in some doubt; see the notes after the results.", "structure": {"cell": {"a": 8.518, "c": 22.05}, "sites": [["Fe", "3a", 0, 0, 0], ["Fe", "3a", 0, 0, 0.219], ["Fe", "3a", 0, 0, 0.5065], ["Nb", "3a", 0, 0, 0.7214], ["P", "9b", 0.0087, 0.7197, 0.1114], ["P", "9b", 0.0502, 0.3835, 0.2758], ["O", "9b", -0.0126, 0.8033, 0.7702], ["O", "9b", 0.0139, 0.8201, 0.0536], ["O", "9b", 0.07, 0.2159, 0.5567], ["O", "9b", 0.0822, 0.2254, 0.2659], ["O", "9b", 0.1362, 0.4854, 0.6144], ["O", "9b", 0.1474, 0.4814, 0.3347], ["O", "9b", 0.1774, 0.7197, 0.8309], ["O", "9b", 0.1949, 0.742, 0.1215]], "relaxed_in": "r²SCAN+U (U = 2.5 eV on Fe)", "starting_structure": "a calculated one from the Alexandria database"}, "values": {"filled_shells": {"Fe 3d": {"electrons_per_atom": 5.6, "centre_eV": -5.66, "lower_mark_eV": -7.7, "upper_mark_eV": -1.8}, "Nb 4d": {"electrons_per_atom": 2.5, "centre_eV": -4.64, "lower_mark_eV": -8.4, "upper_mark_eV": -1.6}, "P 3p": {"electrons_per_atom": 1.0, "centre_eV": -4.99, "lower_mark_eV": -6.9, "upper_mark_eV": -2.2}, "O 2p": {"electrons_per_atom": 5.0, "centre_eV": -2.9, "lower_mark_eV": -6.7, "upper_mark_eV": -0.6}}, "states_at_the_fermi_level_per_eV_per_atom": 0.26, "mean_states_per_eV_per_atom_in_ranges_from_the_fermi_level": {"−1.5 to 0 eV": 0.71, "−0.3 to 0 eV": 0.39, "0 to 0.3 eV": 0.21, "0 to 1.5 eV": 0.079}, "shares_at_the_fermi_level_percent": {"O 2p": 95, "Fe 3d": 3, "the rest": 1}, "states_at_the_fermi_level_per_eV_per_atom_of_its_element": {"Fe 3d": 0.089, "Nb 4d": 0.017, "P 3p": 0.006, "O 2p": 0.35}}, "ground_state": {"method": "r²SCAN+U", "program": "our DFT code", "energy_above_hull_meV_per_atom": 119, "magnetic_order": "ferrimagnetic"}, "notes_on_the_results": {"notes": ["Within 1.5 eV of the Fermi level the density of states, per eV and atom and averaged over about 0.1 eV, is highest (0.95) at −0.70 eV. Within 1.5 eV of the Fermi level it is lowest (0.000) at the upper end of that range.", "The remaining notes are on the crystal's structure and ground state.", "The Fe ions lie on a symmetry axis and, by a rough count from the net moment, may have their d level partly filled. Uniform strains that split it led to no clearly lower state, but no run started from a Jahn–Teller distortion that alternates from ion to ion. So r²SCAN+U could have missed a gap that needs such a distortion, or an order of the orbitals or charges.", "The electrons with a U may settle in several states, and this is the lowest that a search found in this cell.", "The ground state's Fermi level lies about 0.5 eV below a gap of about 2.1 eV, with 4 holes between them for every 34 atoms.", "The crystal comes out as a metal with its U, which suits insulators: a U favours moments, and an order of charges or orbitals that would open a gap can be missed."]}, "run_times": {"this_property": ["Our DFT code, r²SCAN+U single point with density of states (34 atoms, 5×5×5 k-mesh, 10×10×10 k-mesh for the density of states, spin-polarised): 11 min on 16 vCPUs (AMD EPYC)."]}}